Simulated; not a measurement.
{"formula": "AlSiO3(OH)", "space_group": "P2_1/c", "property": "surface energy and band edges", "of": {"face": "(1 0 -1)", "termination": "O, with H at 0.26 Å beneath it as cut"}, "method": {"name": "r²SCAN on a slab, with HSE06 for the band edges that are marked so", "program": "dft", "known_error": "In our tests on ten faces, ionisation energies were on average 0.4 eV off in HSE06 and 0.8 in r²SCAN, and up to 1.1 and 1.7 too low (MgO), and seven faces' affinities 0.3 and 0.4 eV off on average, and up to 0.9 and 1.2; the surface energy is untested."}, "notes": ["The band edges are the crystal's own, and leave out the face's states in the gap.", "The cut parts a slightly buckled plane of atoms, and a face that ends in the whole plane can have very different values.", "The cut breaks 12.8 Si–O (1.78 to 2.16 Å) and 6.4 Al–O (1.91 Å) bonds per nm², besides 6.4 H–O (1.60 Å) contacts, for the two new faces together.", "The slab is bare and stoichiometric. A learned potential (PET-OMat) chose its cut and starting positions, from which r²SCAN relaxed it, with its middle held. A reconstruction may have been missed.", "The remaining notes are on the crystal's structure and ground state.", "The measured crystal that matches it was made under high pressure, and may be only metastable at normal pressure.", "The gap in r²SCAN is typically 20 to 30% too narrow, by our tests."], "caution": "Some of these results are doubtful; see the notes after them.", "structure": {"cell": {"a": 7.002, "b": 4.373, "c": 9.185, "beta": 129.99}, "sites": [["Al", "4e", 0.1397, 0.029, 0.4353], ["H", "4e", 0.1373, 0.5359, 0.6878], ["Si", "4e", 0.4076, 0.0265, 0.8199], ["O", "4e", 0.1307, 0.7037, 0.7592], ["O", "4e", 0.1376, 0.1945, 0.6243], ["O", "4e", 0.3734, 0.1886, 0.9796], ["O", "4e", 0.3938, 0.7007, 0.1535]], "relaxed_in": "r²SCAN", "starting_structure": "a measured one from the Crystallography Open Database", "slab": {"atoms": 84, "thickness_A": 20.8, "surface_cell": {"a": 4.37, "b": 7.12, "gamma": 90.0}}}, "values": {"surface_energy_J_per_m2": 0.99, "ionisation_energy_eV": 8.01, "electron_affinity_eV": 1.12, "ionisation_energy_hse06_eV": 8.86, "electron_affinity_hse06_eV": 0.84, "gap_at_face_eV": 5.87, "filled_surface_states_above_valence_top_eV": 0.36, "empty_surface_states_below_conduction_bottom_eV": 0.66, "tensile_surface_stress_averaged_over_directions_N_per_m": 0.3, "outer_atoms_move_out_from_slab_middle_A": {"O": 0.05}}, "ground_state": {"method": "r²SCAN", "program": "dft", "energy_above_hull_meV_per_atom": 63, "magnetic_order": "none"}, "notes_on_the_results": {"notes": ["The gap is wider than any in our tests, so the band edges may be off by more than in those."]}, "run_times": {"this_property": ["The learned potential PET-OMat, first guess at the structure, which DFT may not use (28 atoms): 13 s on 4 vCPUs (AMD EPYC).", "The learned potential PET-OMat, screening and relaxations of candidate slabs, 4 runs: from 3.1 min (at most 128 atoms, 1 face) to 14 min (at most 128 atoms, 12 faces) on 16 vCPUs, summing to 31 min.", "r²SCAN relaxation in a fixed cell, 6 runs (cell with vacuum): from 36 s (84 atoms, 12 k-points, 6 steps) to 1.7 min (56 atoms, 12 k-points, 10 steps) on 16 vCPUs (Intel Xeon), summing to 5.6 min.", "r²SCAN single point, 8 runs (cell with vacuum): from 13 s (56 atoms, 6 k-points) to 42 s (140 atoms, 10 k-points) on 16 vCPUs (Intel Xeon), summing to 3.4 min.", "r²SCAN single point, 4 runs: from 10 s (28 atoms, 60 k-points) to 27 s (56 atoms, 6 k-points, cell with vacuum) on 4 vCPUs (Intel Xeon), summing to 58 s.", "r²SCAN single point with band energies, 3 runs (cell with vacuum): from 48 s (84 atoms, 15 k-points, bands at 35 k-points) to 1.8 min (140 atoms, 10 k-points, bands at 21 k-points) on 16 vCPUs (Intel Xeon), summing to 3.7 min.", "r²SCAN single point with band energies (28 atoms, 45 k-points, bands at 1 k-point): 8 s on 4 vCPUs (Intel Xeon).", "HSE06 single point, 4 runs: from 34 s (56 atoms, 6 k-points, cell with vacuum) to 2.0 min (84 atoms, 6 k-points, cell with vacuum) on 16 vCPUs (Intel Xeon), summing to 4.2 min.", "Together these used 13 vCPU-hours.", "These runs were for 3 cuts of its faces together."]}}